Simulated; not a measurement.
{"formula": "CaPd4Au8", "space_group": "I4/mmm", "property": "Mössbauer parameters", "of": {"nucleus": "197Au"}, "method": {"name": "r²SCAN", "program": "dft", "known_error": "Those of linear gold(I) were 11 to 38% too small, and those of square-planar gold(III) up to 1.9 mm/s off, most of all where the measured one is near zero."}, "notes": ["Spin–orbit coupling is left out, which can move the gradients at and beside Au. In our tests it moved some heavy elements' by next to nothing, and Bi's in Bi₂Se₃ by over half.", "Where the asymmetry is near 1, the signs and Vzz's axis say little."], "values": {"sites": {"Au1": {"isomer_shift_mm_per_s": null, "quadrupole_splitting_mm_per_s": 1.74, "Vzz_1e21_V_per_m2": 14.8, "asymmetry": 0.84, "Vzz_axis": "at right angles to c (along its bonds to Au and Ca)"}, "Au2": {"isomer_shift_mm_per_s": null, "quadrupole_splitting_mm_per_s": -2.02, "Vzz_1e21_V_per_m2": -18.8, "asymmetry": 0.29, "Vzz_axis": "at right angles to c"}}}, "structure": {"cell": {"a": 9.217, "c": 5.558}, "sites": [["Ca", "2a", 0, 0, 0], ["Pd", "8f", 0.25, 0.25, 0.25], ["Au", "8i", 0.336, 0, 0], ["Au", "8j", 0.2795, 0.5, 0]], "relaxed_in": "r²SCAN", "starting_structure": "a calculated one from the Alexandria database"}, "ground_state": {"method": "r²SCAN", "program": "dft", "energy_above_hull_meV_per_atom": 32, "magnetic_order": "none"}, "notes_on_the_results": {"notes": ["The parameters are for atoms at rest. Velocities are for the γ ray of 77.3 keV. The splitting has the sign of eQVzz, for the ground level's tabulated quadrupole moment Q of +547 mb (Stone, IAEA, INDC(NDS)-0833, 2021). A site's number counts its element's sites in the structure's order.", "At Au1 the isomer shift comes out as +0.54 mm/s.", "At Au2 the isomer shift comes out as +1.27 mm/s.", "By Löwdin's projections in the DFT code, Au1's d orbitals hold 9.77 electrons, and dxy + dx²−y² − (dxz + dyz)/2 − dz² is −0.02, with z along the axis of Vzz; Au2's d orbitals hold 9.75 electrons, and dxy + dx²−y² − (dxz + dyz)/2 − dz² is +0.04, with z along the axis of Vzz. These counts move charge from anions to cations, so they compare only between sites with like neighbours, and to about 0.03 electron. A positive imbalance makes Vzz more positive, but uneven p orbitals, which aren't counted, often outweigh it.", "The isomer shift is against a source in Pt, from the density at the nucleus by a straight line that is fitted to the measured shifts of 12 sites. It misses those by nearly a fifth of their range, so the shift isn't given as a value."]}, "run_times": {"this_property": ["r²SCAN single point with electric field gradients (13 atoms, 864 k-points): 76 s on 4 vCPUs (Intel Xeon).", "r²SCAN single point with electric field gradients on a coarser k-mesh as a check (13 atoms, 384 k-points): 72 s on 4 vCPUs (Intel Xeon).", "r²SCAN single point (13 atoms, 384 k-points): 47 s on 4 vCPUs (AMD EPYC).", "Together these used 13 vCPU-minutes."]}}